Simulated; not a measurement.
{"formula": "ZrCu2P2", "space_group": "P-3m1", "property": "surface energy and work function", "of": {"face": "(1 0 -1 1)", "termination": "Cu, with P at 0.65 Å beneath it as cut"}, "method": {"name": "r²SCAN on a slab", "program": "dft", "known_error": "In our r²SCAN tests, work functions were 0.2 eV too low on average and up to 0.7 (37 faces of 16 crystals), and five elements' mean surface energies within 21% of measurement; compounds' are untested."}, "notes": ["The surface stress is rough: in our test on one face of a metal, it went from 0.8 to 1.9 N/m with the mesh and the thickness.", "The slab is bare and stoichiometric. A learned potential (PET-OMat) chose its cut and starting positions, from which r²SCAN relaxed it. A reconstruction may have been missed, and no other thickness was tried."], "values": {"surface_energy_J_per_m2": 0.75, "work_function_eV": 4.21, "tensile_surface_stress_averaged_over_directions_N_per_m": -0.2, "outer_atoms_move_out_from_slab_middle_A": {"Cu": -0.58}}, "structure": {"cell": {"a": 3.799, "c": 6.161}, "sites": [["Zr", "1a", 0, 0, 0], ["Cu", "2d", "1/3", "2/3", 0.3614], ["P", "2d", "1/3", "2/3", 0.748]], "relaxed_in": "r²SCAN", "starting_structure": "a calculated one from the Materials Project", "slab": {"atoms": 25, "thickness_A": 14.5, "surface_cell": {"a": 3.8, "b": 7.24, "gamma": 74.8}}}, "ground_state": {"method": "r²SCAN", "program": "dft", "energy_above_hull_meV_per_atom": 0, "magnetic_order": "none"}, "notes_on_the_results": {"notes": ["The cut breaks 15.1 Zr–Cu (3.13 Å), 7.5 Cu–P (2.29 Å), 7.5 Zr–P (2.69 Å), 7.5 Zr–Zr (3.80 Å) and 3.8 Cu–Cu (2.78 Å) bonds per nm², for the two new faces together."]}, "run_times": {"this_property": ["The learned potential PET-OMat, first guess at the structure, which DFT may not use (5 atoms): 11 s on 4 vCPUs (AMD EPYC).", "The learned potential PET-OMat, screening and relaxations of candidate slabs, 3 runs (at most 112 atoms): from 25 s (1 face) to 75 s (12 faces) on 16 vCPUs, summing to 2.1 min.", "r²SCAN relaxation in a fixed cell, 3 runs (cell with vacuum): from 10 s (15 atoms, 100 k-points, 4 steps) to 33 s (25 atoms, 50 k-points, 5 steps) on 16 vCPUs (AMD EPYC), summing to 68 s.", "r²SCAN single point, 3 runs (cell with vacuum): from 10 s (15 atoms, 225 k-points) to 40 s (25 atoms, 120 k-points) on 16 vCPUs (AMD EPYC), summing to 83 s.", "r²SCAN single point, 3 runs (5 atoms): from 15 s (2,475 k-points) to 52 s (2,760 k-points) on 4 vCPUs (AMD EPYC), summing to 1.9 min.", "Together these used 83 vCPU-minutes.", "These runs were for 3 cuts of its faces together."]}}